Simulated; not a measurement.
{"formula": "La2MgRh3Sb4", "space_group": "P-4m2", "property": "relaxed structure and formation energy", "method": {"name": "r²SCAN", "program": "dft", "known_error": "On compounds other than oxides and halides in our tests, it missed measured formation enthalpies by 0.06 eV per atom and volumes by 1.6% on average. Its competing phases and elements may have used any of our builds. Put on one zero, their energies agreed within 0.13 meV per atom in nine of ten, but about one magnetic run in fifty ended in another state."}, "notes": ["A learned potential took the relaxation's first steps, and DFT finished it. No distortion of lower symmetry was looked for, except any that an order of spins or orbitals brings, so the crystal may be unstable against one.", "The values with spin–orbit coupling rest on a further run, with no atom moved. All the others leave it out.", "The hull is built from a list of measured and predicted phases of these elements, in the same method. Most of those were relaxed by a learned potential and then loosely by DFT, which in a few left the potential's cell as it was.", "In our tests the cohesive energies of 22 transition metals missed by 0.4 eV per atom on average, and a compound carries its elements' errors in proportion.", "The states at the Fermi level are averaged over about 0.1 eV.", "A label such as Rh1 counts that element's sites, in the structure's order.", "Our list of phases has no other structure of this formula, so none was compared."], "structure": {"cell": {"a": 4.559, "c": 10.922}, "sites": [["La", "2g", 0, 0.5, 0.2597], ["Mg", "1a", 0, 0, 0], ["Rh", "1b", 0.5, 0.5, 0], ["Rh", "2g", 0, 0.5, 0.6163], ["Sb", "1c", 0.5, 0.5, 0.5], ["Sb", "1d", 0, 0, 0.5], ["Sb", "2g", 0, 0.5, 0.856]], "relaxed_in": "r²SCAN", "before_relaxation": {"source": "a calculated one from the Alexandria database", "space_group": "P-4m2", "cell": {"a": 4.539, "c": 11.157}, "sites": [["La", "2g", 0, 0.5, 0.2595], ["Mg", "1a", 0, 0, 0], ["Rh", "1b", 0.5, 0.5, 0], ["Rh", "2g", 0, 0.5, 0.6209], ["Sb", "1c", 0.5, 0.5, 0.5], ["Sb", "1d", 0, 0, 0.5], ["Sb", "2g", 0, 0.5, 0.8553]]}}, "values": {"formation_energy_eV_per_atom": -0.908, "energy_above_hull_meV_per_atom": 69, "cohesive_energy_eV_per_atom": 4.52, "band_gap_eV": 0.0, "states_at_fermi_level_per_eV_per_atom": 0.38, "unenhanced_sommerfeld_coefficient_mJ_per_K2_per_mol_of_atoms": 0.9, "density_g_per_cm3": 8.03, "volume_Å3_per_atom": 22.7, "magnetic_order": "none", "formation_energy_with_spin_orbit_eV_per_atom": -0.904, "band_gap_with_spin_orbit_eV": 0.0, "states_at_fermi_level_with_spin_orbit_per_eV_per_atom": 0.38, "dimensions_of_bonding": 3, "is_polar": false, "nearest_neighbours_Å": {"Rh–Sb": 2.61, "Mg–Sb": 2.77, "La–Sb": 3.46}, "neighbours": {"La": "8 Sb (4 at 3.46 and 4 at 3.48 Å), 6 Rh (4 at 3.50 and 2 at 3.64 Å) and 2 Mg at 3.64 Å", "Mg": "4 Sb at 2.77 Å, 4 Rh at 3.22 Å and 4 La at 3.64 Å", "Rh1": "4 Sb at 2.77 Å, 4 Mg at 3.22 Å and 4 La at 3.64 Å", "Rh2": "5 Sb (4 at 2.61 and 1 at 2.62 Å) and 4 La at 3.50 Å", "Sb1 and Sb2": "4 Rh at 2.61 Å, 4 Sb at 3.22 Å and 4 La at 3.48 Å", "Sb3": "3 Rh (1 at 2.62 and 2 at 2.77 Å), 2 Mg at 2.77 Å and 4 La at 3.46 Å"}, "lowest_mixture_of_other_formulas": [{"formula": "La2Rh3Sb4", "space_group": "Pnma", "share_of_atoms": 0.45, "formation_energy_eV_per_atom": -0.991, "structure_is_by_analogy": true}, {"formula": "Mg2Rh3Sb2", "space_group": "R3m", "share_of_atoms": 0.35, "formation_energy_eV_per_atom": -0.64, "structure_is_by_analogy": true}, {"formula": "LaSb", "space_group": "Fm-3m", "share_of_atoms": 0.2, "formation_energy_eV_per_atom": -1.534, "structure_is_from": "the Materials Project"}], "energy_above_that_mixture_meV_per_atom": 69}, "notes_on_the_results": {"notes": ["The formation energy is relative to double hcp La, hcp Mg, fcc Rh and rhombohedral Sb.", "No lower state came from starting with parallel spins."]}, "run_times": {"relaxation_and_ground_state": ["The learned potential PET-MAD, first guess at the structure, which DFT may not use (10 atoms): 14 s on 4 vCPUs (AMD EPYC).", "r²SCAN single point, 5 runs (10 atoms): from 16 s (144 k-points, light settings) to 33 s (384 k-points) on 4 vCPUs (AMD EPYC), summing to 2.0 min.", "r²SCAN relaxation (10 atoms, 192 k-points, 5 steps): 13 s on 16 vCPUs (AMD EPYC).", "r²SCAN single point with band energies (10 atoms, 196 k-points, bands at 121 k-points): 16 s on 16 vCPUs (AMD EPYC).", "r²SCAN single point with density of states (10 atoms, 147 k-points, 1,176-point k-mesh for the density of states): 16 s on 16 vCPUs (AMD EPYC).", "r²SCAN+SOC single point with density of states (10 atoms, 147 k-points, 1,176-point k-mesh for the density of states): 43 s on 16 vCPUs (AMD EPYC).", "Together these used 33 vCPU-minutes."]}}